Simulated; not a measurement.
{"formula": "Pd2RuO6", "space_group": "P4_2/mnm", "property": "magnetic moments under pressure", "method": {"name": "r²SCAN, from cells of slightly less and more volume with the shape and atoms relaxed, at 0 K", "program": "dft", "known_error": "In our tests of r²SCAN on three strongly magnetic metals, the net moment's fall with pressure was within 12% of the measured one in two of them, but three times too small in YFe₂, and in 29 crystals whose d ln m/d ln V was 1 or more, another meta-GGA found no magnetic order in half, and typically differed by a factor of two in the rest."}, "notes": ["The remaining notes are on the crystal's structure and ground state.", "Without a U, r²SCAN can turn an insulating oxide or halide with moments into a metal.", "r²SCAN can give a metal moments that are too large, or that the real one lacks, and can choose the wrong order."], "caution": "Some of these results are doubtful; see the notes after them.", "structure": {"cell": {"a": 4.542, "c": 9.316}, "sites": [["Pd", "4e", 0, 0, 0.333], ["Ru", "2a", 0, 0, 0], ["O", "4f", 0.3022, 0.3022, 0], ["O", "8j", 0.3097, 0.3097, 0.3361]], "relaxed_in": "r²SCAN", "starting_structure": "a calculated one from the Alexandria database"}, "values": {"log_moment_slope_with_log_volume": -0.1, "hydrostatic_bulk_modulus_GPa": 227}, "ground_state": {"method": "r²SCAN", "program": "dft", "energy_above_hull_meV_per_atom": 7, "magnetic_order": "ferromagnetic", "kind_of_order_is_decided_in_this_method": false}, "notes_on_the_results": {"notes": ["With 2% less and more volume (steps of 0.02 in ln V), and the shape and atoms relaxed, in the same magnetic order, the pressure changes by +4.78 and −4.30 GPa, which is a bulk modulus of 227 GPa. Each 1% of volume changes a by 0.41% and c by 0.18%.", "The integral of the spin density's size, which is 0.23 μB per atom, changes by +0.33% when squeezed and by −0.07% when stretched, so d ln m/d ln V is −0.10. The net moment changes by +0.012 and −0.012 μB per formula unit.", "A small strain leads to a lower energy, so the structure may be unstable, and these results are for it with its symmetry kept.", "The remaining notes are on the crystal's structure and ground state.", "The magnetic order is undecided, since the lowest states are too close to rank with confidence.", "The ground state leaves out spin–orbit coupling, which is strong on Ru, and can change or remove the moments, and with them the order and any gap."]}, "run_times": {"this_property": ["r²SCAN relaxation in a fixed cell, 5 runs (18 atoms, 486 k-points, spin-polarised): from 19 s (3 steps) to 28 s (4 steps) on 16 vCPUs (AMD EPYC), summing to 1.8 min."]}}